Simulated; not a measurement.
{"formula": "Hf2CuIn", "space_group": "I4/mmm", "property": "optical response and colour of a metal", "method": {"name": "r²SCAN", "program": "dft", "known_error": "In our tests on 21 metals, its reflectance near 633 nm missed the measured one by 4 percentage points in the median, but by 19 to 28 in copper, TiN and AuAl₂, and in an earlier test by 38 in VN."}, "notes": ["The spectrum is that of independent particles, without local fields or spin–orbit coupling. The free electrons' damping isn't calculated, but taken as 0.1 eV. The transitions between bands are smeared by 0.1 eV, and their lifetimes, which would smooth peaks and dips, are left out.", "A reflectance is a flat surface's at normal incidence, and the colour is that of its mirror reflection in daylight. They and ε are means over polarisations. The film is free-standing and has that mean ε, and the sunlight is AM1.5G. The sphere is far smaller than the wavelength, and a value for a range is a mean over photon energy. The dip is the lowest clear local minimum from 390 to 750 nm, and its place is only rough.", "r²SCAN puts the filled d bands of Cu too high, so any transitions from them begin too low, in a true metal by some tenths of an eV.", "The lowest plasmon is taken as the first energy at which ε₁ rises through zero with an ε₂ under 2, or under 5 if that zero is sharp. The strongest peak of energy loss can lie far higher. Over 8 eV ε₁ often grazes zero, so the plasmon can be many eV wide, and another zero could have counted. Its energy hasn't been tested against measurement."], "structure": {"cell": {"a": 4.425, "c": 15.435}, "sites": [["Hf", "4c", 0, 0.5, 0], ["Hf", "4e", 0, 0, 0.145], ["Cu", "4d", 0, 0.5, 0.25], ["In", "4e", 0, 0, 0.3571]], "relaxed_in": "r²SCAN", "starting_structure": "a calculated one from the Alexandria database"}, "values": {"unscreened_plasma_energy_of_free_electrons_eV": 2.5, "polarisation_of_plasmon_and_onset": "none, as they are those of the mean ε", "lowest_plasmon_eV": 14.02, "interband_onset_eV": null, "reflectance_percent": {"450 nm": 43, "550 nm": 47, "633 nm": 52, "650 nm": 51}, "permittivity_at_633_nm": {"ε1": 1.6, "ε2": 19}, "dip_in_reflectance": {"wavelength_nm": 490, "reflectance_percent": 40}, "interband_ε2": {"0.5 eV": 67, "0.75 eV": 52, "1 eV": 43, "1.25 eV": 29, "1.5 eV": 20, "2 eV": 19, "3 eV": 14, "5 eV": 10}, "colour_CIELAB": {"L*": 74, "a*": 5, "b*": 5, "C*": 7}, "sunlight_absorbed_by_an_opaque_piece_percent": 45, "daylight_through_a_10_nm_film_percent": 30, "width_of_hyperbolic_range_eV": 0.0, "absorption_of_a_small_sphere_in_water_um2_per_um3": {"400 to 700 nm": 15, "700 to 1350 nm": 5.9}, "mean_interband_ε2_from_800_to_2500_nm": 41}, "ground_state": {"method": "r²SCAN", "program": "dft", "energy_above_hull_meV_per_atom": 61, "magnetic_order": "none"}, "notes_on_the_results": {"notes": ["The free electrons' plasma energy is 2.50 eV (2.5 across c and 2.6 along c). The mean ε₁ first rises through zero at 1.66 eV, but with an ε₂ of 18 that is too damped to count as a plasmon. The lowest zero that is sharp, or has little loss, is the plasmon at 14.02 eV.", "Up to 8 eV, the mean ε₂ of the transitions between bands has a local peak of 16 at 3.9 eV. It is already over 1 at 0.3 eV, the lowest energy that is looked at, so no onset is given. A clear window, in which it stays under 1 just above the plasmon, is looked for only where the plasmon lies under 5 eV.", "At 633 nm, by axis, ε is 3.1 + 21i across c and −1.4 + 15i along c.", "The absorption of a small sphere of it in water has no strong, clear peak between 0.5 and 5 eV, but rises to 53 μm² per μm³ by 5 eV. The sphere's plasmon needs ε₁ near −3.5 and a small ε₂.", "From 1.60 eV to 2.07 eV, ε₁ is negative for one polarisation and positive for another, and that is the widest of several such stretches. But to count as hyperbolic it has to be larger in size than ε₂ in both, and no such range is 0.05 eV wide. Within that stretch it comes nearest at 1.70 eV, where ε is 2.3 + 17i across c and −2.5 + 18i along c."]}, "run_times": {"this_property": ["r²SCAN single point with independent-particle optics (8 atoms, 400 k-points, 200-point k-mesh for the optics, 150 bands, k·p interpolation between the k-points): 89 s on 4 vCPUs (Intel Xeon)."]}}